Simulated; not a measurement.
{"formula": "Cs3AmO2Cl4", "space_group": "C2/c", "property": "magnetic ground state among collinear orders", "method": {"name": "r²SCAN+rVV10", "program": "dft", "known_error": "On compounds of Ce, Yb and the actinides in our tests, it told rightly whether a magnet has a net moment or is an antiferromagnet in 29 of 41, and gave moments to 30 of 43 that have no magnetic order."}, "notes": ["The moments are spins alone, and a site's is that within a sphere whose radius is about 0.4 of its atom's shortest bond.", "The values with spin–orbit coupling rest on a further run, with no atom moved and the spins started along c. All the others leave it out.", "Nearly all the compounds of Am from which the hull is built are copies of like elements' compounds, so a missing competing phase is likelier than usual.", "A partly filled 5f shell has several states in r²SCAN, and a calculation can end in one that is up to 0.1 eV per atom above the lowest, with another gap and another ranking of the magnetic orders. In our tests against measurement, r²SCAN bound trivalent americium too weakly, by about 0.8 eV for each Am atom, and tetravalent by 0.4. So it can make americium divalent where it really isn't.", "The moments on americium are the spins alone, without the orbital moment, which opposes the spin and is usually as large or larger. The real moments on americium, and their order, may be quite different, or they may vanish.", "r²SCAN puts the filled 5f levels of americium too high and the empty ones too low, so the real gap may be much wider than r²SCAN's, as it was by 1.5 to 2 eV in our tests of three dioxides.", "With spin–orbit coupling a gap in r²SCAN+rVV10 is usually too narrow, so it needn't be nearer the real one than the gap without."], "caution": "Some of these results are doubtful; see the notes after them.", "structure": {"cell": {"a": 15.628, "b": 7.101, "c": 12.592, "beta": 117.32}, "sites": [["Cs", "4e", 0, 0.0754, 0.25], ["Cs", "8f", 0.1485, 0.3093, 0.625], ["Am", "4c", 0.25, 0.25, 0], ["O", "8f", 0.1984, 0.1038, 0.868], ["Cl", "8f", 0.0965, 0.1799, 0.0458], ["Cl", "8f", 0.1543, 0.4442, 0.3636]], "relaxed_in": "r²SCAN+rVV10", "starting_structure": "a guess, made by putting other elements into another crystal's structure, with its cell estimated from like compounds, by learned potentials and a fit to DFT's volumes"}, "values": {"magnetic_order": "ferromagnetic", "kind_of_order_is_decided_in_this_method": false, "net_moment_μB_per_formula_unit": 4.0, "magnetisation_T": 0.15, "site_moments_μB": {"Am": 3.43, "O": -0.2}, "with_spin_orbit": {"sizes_of_spin_moments_μB": {"Am": 3.25, "O": 0.17}, "net_spin_moment_μB_per_formula_unit": 3.86}, "without_it_on_the_same_k_points": {"sizes_of_spin_moments_μB": {"Am": 3.43, "O": 0.2}, "net_spin_moment_μB_per_formula_unit": 4.0}}, "ground_state": {"method": "r²SCAN+rVV10", "program": "dft", "energy_above_hull_meV_per_atom": 38}, "notes_on_the_results": {"notes": ["The magnetic order is undecided, since the lowest states are too close to rank with confidence. One of them has opposed spins and no net moment, and the values are for another. The spins lie 7.1 Å or more apart and hardly couple, so they would be paramagnetic at all but the lowest temperatures.", "This is the lowest state found from eight collinear starts. With the full k-points, and relaxed only where that promised a gain, the best other state, in which the share of Am–Am pairs that are opposed is none at 7.10 Å, all at 7.23 Å and all at 7.45 Å, lies within 0.1 meV per Am of it."]}}